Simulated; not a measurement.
{"formula": "BaV2F8", "space_group": "C2/m", "property": "magnetic ground state among collinear orders", "method": {"name": "r²SCAN+U (U = 1 eV on V)", "program": "dft", "known_error": "On oxides and halides with a U in our tests, it told rightly whether a magnet has a net moment or is an antiferromagnet in 158 of 184, missed measured ordered moments by 0.3 μB on average, and gave an order to 10 of 11 that really have none. Its competing phases and elements may have used any of our builds. Put on one zero, their energies agreed within 0.13 meV per atom in nine of ten, but about one magnetic run in fifty ended in another state."}, "notes": ["The moments are spins alone, and a site's is that within a sphere whose radius is about 0.4 of its atom's shortest bond.", "In our tests on five chlorides and bromides, the gap in r²SCAN with a U was up to 1.5 eV too narrow. We have tested no fluoride, whose gap may be several eV too narrow.", "With a U, an order of the d orbitals can distort a crystal far more than it really does."], "caution": "Some of these results are doubtful; see the notes after them.", "structure": {"cell": {"a": 9.157, "b": 8.989, "c": 3.964, "beta": 114.57}, "sites": [["Ba", "2a", 0, 0, 0], ["V", "4h", 0, 0.3275, 0.5], ["F", "4g", 0, 0.3195, 0], ["F", "4i", 0.3494, 0, 0.3429], ["F", "8j", 0.1496, 0.1698, 0.6453]], "relaxed_in": "r²SCAN+U (U = 1 eV on V)", "starting_structure": "a calculated one from the Alexandria database"}, "values": {"magnetic_order": "antiferromagnetic", "kind_of_order_is_decided_in_this_method": true, "net_moment_μB_per_formula_unit": 0.0, "site_moments_μB": {"V": [1.5, -1.5]}, "list_of_orders": [{"order": "the ground state's order (spins opposed in none of the V–V pairs at 3.10 Å, all at 3.96 Å and none at 4.79 Å)", "energy_meV_per_magnetic_atom": -8.4}, {"order": "spins opposed in none of the V–V pairs at 3.10 Å, all at 3.96 Å and half at 4.79 Å", "energy_meV_per_magnetic_atom": -8.4}, {"order": "spins opposed in none of the V–V pairs at 3.10 Å, all at 3.96 Å and all at 4.79 Å", "energy_meV_per_magnetic_atom": -8.3}, {"order": "spins opposed in all of the V–V pairs at 3.10 Å, all at 3.96 Å and none at 4.79 Å", "energy_meV_per_magnetic_atom": -5.5}, {"order": "parallel spins", "energy_meV_per_magnetic_atom": 0}]}, "ground_state": {"method": "r²SCAN+U", "program": "dft", "energy_above_hull_meV_per_atom": 64}, "notes_on_the_results": {"notes": ["By their coarse meshes of k-points, the list's energies can be several meV off.", "The crystal's relaxation began in space group Immm with 11 atoms in the primitive cell, and didn't keep that symmetry.", "Spins are parallel out to 3.10 Å, and opposed in all of the V–V pairs at 3.96 Å and in none at 4.79 Å. The spins form alternating (001) layers, 3.6 Å apart. The pairs that F bridges at over 140° are V–F–V at 3.96 Å (176°), all opposed.", "This is the lowest state found from 13 collinear starts. The list's distances and energies, per V, are from rougher runs with fewer k-points, on the structure relaxed from parallel spins. With the full k-points, and relaxed only where that promised a gain, this state lies 8.4 meV per V below parallel spins. Relaxing this order promised next to no gain, so its structure is the one to which the parallel start relaxed. The list leaves out further states, from −5.5 up.", "The electrons with a U may settle in several states, and this is the lowest that a search found in this cell. The orbitals with a U have less symmetry than the starting structure, and the atoms were free to follow. A run that starts from free atoms' orbitals, with high parallel spins, ends instead in another insulating state. That lies 5 meV per atom above the lowest state that a search of the orbitals finds, with both on a starting guess that a learned potential had relaxed and DFT hadn't."]}}